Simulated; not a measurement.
{"formula": "ScCu5Ga2", "space_group": "P4/mmm", "property": "electric field gradients and quadrupole couplings", "method": {"name": "r²SCAN", "program": "dft", "known_error": "In our tests on 74 crystals, 83 quadrupole couplings of various elements lay typically 10% from the measured ones, and within 25% four times in five, though small ones can be far off."}, "notes": ["The gradients are for atoms at rest. Vzz is the tensor's principal value of largest size. A coupling is the size of eQVzz/h, for the isotope's tabulated quadrupole moment Q (Stone, IAEA, INDC(NDS)-0833, 2021). A site's number counts its element's sites in the structure's order."], "caution": "Some of these results are doubtful; see the notes after them.", "structure": {"cell": {"a": 4.242, "c": 5.974}, "sites": [["Sc", "1a", 0, 0, 0], ["Cu", "1d", 0.5, 0.5, 0.5], ["Cu", "4i", 0, 0.5, 0.271], ["Ga", "1b", 0, 0, 0.5], ["Ga", "1c", 0.5, 0.5, 0]], "relaxed_in": "r²SCAN", "starting_structure": "a calculated one from the Open Quantum Materials Database"}, "values": {"sites": {"Sc": {"Vzz_1e21_V_per_m2": -1.11, "asymmetry": 0.0, "isotope": "45Sc", "quadrupole_coupling_size_MHz": 5.88, "highest_NQR_line_MHz": 1.26}, "Cu1": {"Vzz_1e21_V_per_m2": 1.57, "asymmetry": 0.0, "Vzz_axis": "along c", "isotope": "63Cu", "quadrupole_coupling_size_MHz": 8.36, "highest_NQR_line_MHz": 4.18}, "Cu2": {"Vzz_1e21_V_per_m2": 0.52, "asymmetry": 0.22, "Vzz_axis": "at right angles to c", "isotope": "63Cu", "quadrupole_coupling_size_MHz": 2.77, "highest_NQR_line_MHz": 1.4}, "Ga1": {"Vzz_1e21_V_per_m2": -7.27, "asymmetry": 0.0, "isotope": "69Ga", "quadrupole_coupling_size_MHz": 30.1, "highest_NQR_line_MHz": 15.0}, "Ga2": {"Vzz_1e21_V_per_m2": 5.63, "asymmetry": 0.0, "isotope": "69Ga", "quadrupole_coupling_size_MHz": 23.3, "highest_NQR_line_MHz": 11.6}}}, "ground_state": {"method": "r²SCAN", "program": "dft", "energy_above_hull_meV_per_atom": 77, "magnetic_order": "none"}, "notes_on_the_results": {"notes": ["By Löwdin's projections, Cu1's d orbitals hold 9.78 electrons, and dxy + dx²−y² − (dxz + dyz)/2 − dz² is +0.01, with z along the axis of Vzz; Cu2's d orbitals hold 9.73 electrons, and dxy + dx²−y² − (dxz + dyz)/2 − dz² is +0.02, with z along the axis of Vzz. These counts move charge from anions to cations, so they compare only between sites with like neighbours, and to about 0.03 electron. A positive imbalance makes Vzz more positive, but uneven p orbitals, which aren't counted, often outweigh it.", "At Sc, Ga1 and Ga2, a coarser mesh of k-points may change the gradient by up to a quarter, or by 0.04 × 10²¹ V/m² where it is small."]}, "run_times": {"this_property": ["r²SCAN single point with electric field gradients (8 atoms, 3,528 k-points): 21 s on 16 vCPUs (AMD EPYC).", "r²SCAN single point with electric field gradients (8 atoms, 1,694 k-points): 30 s on 4 vCPUs (AMD EPYC).", "r²SCAN single point (8 atoms, 810 k-points): 22 s on 4 vCPUs (AMD EPYC).", "Together these used 9.1 vCPU-minutes."]}}